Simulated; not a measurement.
{"formula": "La2Si2O7", "space_group": "P-1", "property": "point defect", "of": {"defect": "As on Si's site", "site": ["Si", "2i", 0.1625, 0.8141, 0.0885]}, "method": {"name": "HSE06 supercell at one k-point, with the atoms relaxed from where r²SCAN left them after a search in PBEsol, and corrected for its size, with r²SCAN's changes of energy in a larger supercell of 176 atoms", "program": "VASP 6.6.1, with our DFT code for the band gap and the permittivities, and pydefect 0.10.1 for the correction", "known_error": "Twenty donors' levels were 0.13 eV from measured ones on average, but the eight deeper than 0.1 eV were 0.3 off and the worst 1.2; those tests had no larger supercell and no relaxation in the hybrid."}, "notes": ["Only the nearest neighbours are listed, so longer bonds may be left out. An element's sites are numbered in the order in which the structure lists them.", "The remaining notes are on the crystal's structure and ground state.", "The gap in r²SCAN is typically 20 to 30% too narrow, by our tests."], "caution": "Some of these results are doubtful; see the notes after them.", "values": {"host_band_gap_eV": 6.88, "stable_charges": [1, -1, -3], "transition_levels": [{"charges": "+1/-1", "above_valence_band_eV": 3.83, "below_conduction_band_eV": 3.05}, {"charges": "-1/-3", "above_valence_band_eV": 5.24, "below_conduction_band_eV": 1.64}]}, "structure": {"cell": {"a": 6.82, "b": 6.875, "c": 12.517, "alpha": 82.84, "beta": 88.3, "gamma": 88.88}, "sites": [["La", "2i", 0.0809, 0.3337, 0.1558], ["La", "2i", 0.2377, 0.7152, 0.3517], ["La", "2i", 0.3226, 0.2631, 0.8615], ["La", "2i", 0.3692, 0.8671, 0.6394], ["Si", "2i", 0.1625, 0.8141, 0.0885], ["Si", "2i", 0.1634, 0.1942, 0.4118], ["Si", "2i", 0.2268, 0.3956, 0.6068], ["Si", "2i", 0.4302, 0.7844, 0.8962], ["O", "2i", 0.0037, 0.3266, 0.9517], ["O", "2i", 0.0182, 0.8663, 0.6546], ["O", "2i", 0.0608, 0.9817, 0.1499], ["O", "2i", 0.0766, 0.4155, 0.7086], ["O", "2i", 0.0926, 0.2832, 0.5242], ["O", "2i", 0.2937, 0.6384, 0.8385], ["O", "2i", 0.2974, 0.3521, 0.3363], ["O", "2i", 0.2995, 0.9035, 0.9827], ["O", "2i", 0.3035, 0.5971, 0.5423], ["O", "2i", 0.3085, 0.67, 0.1655], ["O", "2i", 0.3072, 0.0053, 0.447], ["O", "2i", 0.3804, 0.3151, 0.045], ["O", "2i", 0.4026, 0.2505, 0.6531], ["O", "2i", 0.4886, 0.9621, 0.8039]], "relaxed_in": "r²SCAN", "starting_structure": "a measured one from the Crystallography Open Database"}, "ground_state": {"method": "r²SCAN", "program": "our DFT code", "energy_above_hull_meV_per_atom": 0, "magnetic_order": "none"}, "notes_on_the_results": {"notes": ["Charges from +1 to −3 were calculated, in a supercell of 88 atoms whose images lie 9.6 Å apart. There, at one mean-value k-point, away from Γ, VASP relaxed 86 defect structures with PBEsol, and then, with r²SCAN, the best at each charge that the defect held. A relaxation stops, often at its first step in the second functional, once it is predicted to gain under 4 meV more in the first or 8 meV in the second, and that gain is counted. One that runs out of steps may have up to 50 meV left. The size correction (after Kumagai and Oba) uses a static permittivity of 12.8 to 15.3 by axis. Each of three sites of Si had its own search through the charges. The numbers here are for the site Si1, on which the defect costs least in r²SCAN, to within 0.05 eV, at a charge of −1. Of the four sites that Si has, only three were calculated.", "VASP then relaxed the perfect cell and five of the defect's structures in HSE06, on the same lattice. The perfect cell's atoms moved by up to 0.05 Å, which gained 0.05 eV, and the defect's structures were given the same moves beforehand. The valence-band top is the perfect cell's highest level, moved by r²SCAN's step from its k-point to the true top. The gap of 6.88 eV is HSE06's by our DFT code on r²SCAN's structure, plus the 0.04 eV by which relaxing widened it at the cell's k-point.", "With r²SCAN, VASP also relaxed the states that are stable or nearly so in a larger supercell, of 176 atoms whose images lie 13.8 Å apart, and corrected them likewise. That changed their energies by −0.02 eV at +1, +0.01 eV at 0, +0.06 eV at −1, −0.03 eV at −2 and −0.03 eV at −3. HSE06 wasn't run in that cell, and its energies at those charges are given the same changes.", "As the Fermi level rises through the gap, the defect's charge goes from +1 to −1, then −3. (+1/−1) lies 3.83 eV above the valence-band top and 3.05 eV below the conduction-band bottom. It takes more than one electron at once (negative U), and there the charge 0 lies 0.88 eV higher. (−1/−3) lies 5.24 eV above the valence-band top and 1.64 eV below the conduction-band bottom. It takes more than one electron at once (negative U), and there the charge −2 lies 0.61 eV higher.", "Counting from the valence-band top, the study from r²SCAN's energies, in HSE06's gap of 6.84 eV on r²SCAN's structure, has (+1/−1) at 3.71 eV; (−1/−3) at 5.17 eV.", "At a charge of +1, it has 4 O at 1.65 to 1.72 Å, where Si had 4 O at 1.59 to 1.66 Å. At a charge of −1, it has 3 O at 1.75 to 1.81 Å, where Si had 4 O at 1.59 to 1.66 Å (of which 1 O is now 2.82 Å away), and lies 0.3 Å off the site, and 2 O atoms have moved 1.1 to 1.5 Å away from the defect's site. At a charge of −3, it has 2 O at 1.84 to 1.86 Å, where Si had 4 O at 1.59 to 1.66 Å (of which 2 O are now 3.05 to 3.39 Å away), and lies 0.5 Å off the site, and one O atom has moved 2.1 Å away from the defect's site.", "The defect's own relaxation in HSE06 gained 0.02 eV at +1, 0.03 eV at 0, 0.04 eV at −1, 0.04 eV at −2 and 0.05 eV at −3.", "Much of the conduction-band bottom lies on La, whose 4f levels r²SCAN misplaces, so the defect's levels are less sure than usual.", "The levels on the other sites are only for information, and are from r²SCAN's energies in the first supercell, counted from HSE06's valence-band top. On Si4 it costs 0.23 eV more in mid-gap, and has (+1/−1) at 3.60 eV; (−1/−3) at 5.40 eV. On Si2 it costs 0.39 eV more in mid-gap, and has (+1/−1) at 3.52 eV; (−1/−3) at 5.16 eV.", "HSE06 often makes so wide a gap too narrow, by a few tenths of an eV or, in the widest, by over 2 eV, so levels may lie further from one edge or both than is given, and one just inside the true gap may be missed."]}, "run_times": {"this_property": ["Our DFT code, r²SCAN single point (44 atoms, 16 k-points): 25 s on 4 vCPUs (Intel Xeon 6975P-C).", "Our DFT code, HSE06 single point with band energies (44 atoms, 12 k-points, bands at 8 k-points): 15 min on 16 vCPUs (AMD EPYC).", "Our DFT code, r²SCAN single point with band energies (44 atoms, 36 k-points, bands at 4 k-points): 16 s on 16 vCPUs (AMD EPYC).", "Our DFT code, r²SCAN DFPT Γ-point phonons, permittivity and Born charges with their ground state (44 atoms, 16 k-points, further k-points of its own for the field's response): 1.8 min on 16 vCPUs (AMD EPYC).", "pydefect, finite-size charge corrections, 97 runs: 2 to 4 s each on 4 vCPUs, summing to 3.9 min.", "Its runs, timed or not, include those on the perfect crystal, and the semilocal search for the defect's structures."]}}